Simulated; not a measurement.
{"formula": "ZrNbCo", "space_group": "Fddd", "property": "orbital make-up of the electronic states", "method": {"name": "r²SCAN, with Löwdin's projections of the states", "program": "our DFT code", "known_error": "In our tests on 61 crystals, our DFT code and VASP agreed within 0.05 eV on a centre and 1 point on a share nine times in ten, but another choice of orbitals often changes a share by 10 to 60% of itself, and typically moves a centre by 0.1 eV, or by 0.3 for an early metal's d and 0.7 for a metal's p."}, "notes": ["Our DFT code projects the states on free atoms' orbitals, made orthogonal by Löwdin's method, and our own script averages over energy, so counts and shares are approximate.", "A shell's centre is the mean energy of the middle 80% of its filled states, over all its element's atoms, and its marks are the means around their 10% and 90% points. Its count includes its share of the bonds, so a formally empty shell has one too.", "Energies are from the Fermi level, and states are counted down to −12 eV, or −17 for Zr 4d and Nb 4d. A shell may have gaps between its marks, so its centre is a mean and needn't be a level. Weight in a distant band can pull a mark far out, and the centre too.", "Densities of states are of both spins, and are converged to about 5%, except beside narrow peaks and in dips. Those at the Fermi level are averaged over about 0.1 eV, so beside a steep edge they take in its tail.", "The rest of the states lies in shells that aren't named, such as most elements' outer s, or in no orbital, as between the atoms. Most metals' empty p shells aren't projected on, so their neighbours' counts and shares take in part of that weight.", "The remaining notes are on the crystal's structure and ground state.", "r²SCAN puts the magnetic metals Cr, Fe and Co too low in energy beside many of their compounds, so one that has been made can seem unstable, most of all where that element is among its competing phases."], "structure": {"origin_choice": 2, "cell": {"a": 4.96, "b": 8.957, "c": 17.947}, "sites": [["Zr", "16f", 0.125, 0.2911, 0.125], ["Nb", "16g", 0.125, 0.125, 0.5442], ["Co", "16g", 0.125, 0.125, 0.0006]], "relaxed_in": "r²SCAN", "starting_structure": "a calculated one from the Alexandria database"}, "values": {"filled_shells": {"Zr 4d": {"electrons_per_atom": 3.2, "centre_eV": -1.94, "lower_mark_eV": -3.8, "upper_mark_eV": -0.3}, "Nb 4d": {"electrons_per_atom": 4.3, "centre_eV": -1.9, "lower_mark_eV": -3.7, "upper_mark_eV": -0.4}, "Co 3d": {"electrons_per_atom": 7.9, "centre_eV": -1.98, "lower_mark_eV": -3.2, "upper_mark_eV": -0.7}}, "states_at_the_fermi_level_per_eV_per_atom": 0.97, "mean_states_per_eV_per_atom_in_ranges_from_the_fermi_level": {"−1.5 to 0 eV": 1.37, "−0.3 to 0 eV": 0.99, "0 to 0.3 eV": 1.03, "0 to 1.5 eV": 0.97}, "shares_at_the_fermi_level_percent": {"Nb 4d": 33, "Zr 4d": 29, "Co 3d": 24, "the rest": 14}, "states_at_the_fermi_level_per_eV_per_atom_of_its_element": {"Zr 4d": 0.86, "Nb 4d": 0.95, "Co 3d": 0.69}}, "ground_state": {"method": "r²SCAN", "program": "our DFT code", "energy_above_hull_meV_per_atom": 117, "magnetic_order": "none"}, "notes_on_the_results": {"notes": ["Within 1.5 eV of the Fermi level the density of states, per eV and atom and averaged over about 0.1 eV, is highest (1.72) at −1.40 eV. Within 1.5 eV of the Fermi level it is lowest (0.68) at +1.05 eV.", "The remaining notes are on the crystal's structure and ground state.", "Another structure of this formula, one from Alexandria in space group Fmmm, lies 11 meV per atom below the crystal."]}, "run_times": {"this_property": ["Our DFT code, r²SCAN single point with density of states (12 atoms, 9×9×9 k-mesh, 16×16×16 k-mesh for the density of states): 2.1 min on 16 vCPUs (Intel Xeon)."]}}